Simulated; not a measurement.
{"formula": "InIr2Te3", "space_group": "P-3m1", "property": "band gap", "method": {"name": "HSE06, without phonons or spin–orbit coupling", "program": "dft", "known_error": "In our tests HSE06 closed several narrow gaps, of up to 0.3 eV, and an optical one of 0.75 eV. A zero can also be false where the real crystal has a lower symmetry."}, "notes": ["The calculation keeps the crystal's symmetry, so it could miss a gap that needs orbitals or charges to order, or atoms to pair."], "structure": {"cell": {"a": 7.739, "c": 5.512}, "sites": [["In", "2d", "1/3", "2/3", 0.2866], ["Ir", "1a", 0, 0, 0], ["Ir", "3e", 0.5, 0, 0], ["Te", "6i", 0.1706, 0.8294, 0.7465]], "relaxed_in": "r²SCAN+rVV10", "starting_structure": "a calculated one from the Alexandria database"}, "values": {"band_gap_eV": 0.0, "band_gap_with_spin_orbit_eV": null}, "ground_state": {"method": "r²SCAN+rVV10", "program": "dft", "energy_above_hull_meV_per_atom": 112, "band_gap_eV": 0.0, "band_gap_with_spin_orbit_eV": 0.0, "magnetic_order": "none"}, "notes_on_the_results": {"notes": ["HSE06 with spin–orbit coupling wasn't run, since so plain a metal would have no gap with it either."]}, "run_times": {"this_property": ["HSE06 single point with band energies (12 atoms, 60 k-points, bands at 7 k-points): 97 s on 16 vCPUs (Intel Xeon).", "HSE06 single point (12 atoms, 60 k-points): 59 s on 16 vCPUs (Intel Xeon).", "Together these used 42 vCPU-minutes."]}}